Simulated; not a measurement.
{"formula": "Ag2PbO2", "space_group": "C2/c", "property": "dielectric response", "method": {"name": "r²SCAN perturbation theory, at 0 K", "program": "dft", "known_error": "In our tests of r²SCAN on salts of Pb or Bi, without spin–orbit coupling, the static permittivity was typically 17% from the measured one and up to 68% (12 crystals), and no electronic permittivity under 10 was compared with a measurement."}, "notes": ["The indices and the reflectance, at normal incidence, hold well below the gap and above the vibrations, and the polarisability is by Clausius and Mossotti's relation. A single permittivity is a mean over directions, and the single index and the reflectance follow from the mean electronic permittivity. The principal indices are listed lowest first, and the birefringence is their spread.", "Tensors have x along a and y in the plane of a and b, and a Born tensor is that of the atom at its site's listed position, with a row for each direction of the field. An element's sites are numbered in the structure's order.", "The listed frequencies are harmonic, at Γ and transverse, with each degenerate set given once. Stability away from Γ wasn't calculated.", "The remaining notes are on the crystal's structure and ground state.", "r²SCAN puts Cu's and Ag's filled d levels too high, so such a compound's gap is typically 0.8 to 1.5 eV too narrow, and can close."], "caution": "Some of these results are doubtful; see the notes after them.", "values": {"static_permittivity": 12.0, "electronic_permittivity": 6.85, "ionic_permittivity": 5.16, "refractive_index": 2.62, "principal_refractive_indices": [2.573, 2.635, 2.641], "birefringence": 0.068, "reflectance_below_the_gap": 0.2, "electronic_polarisability_Å3_per_formula_unit": 13.9, "static_permittivity_tensor": [[15.1, 0, -3.4], [0, 9.28, 0], [-3.4, 0, 11.6]], "electronic_permittivity_tensor": [[6.74, 0, -0.16], [0, 6.98, 0], [-0.16, 0, 6.82]], "born_charges_e": [{"site": "Ag1", "mean": 0.95, "tensor": [[1.03, -0.26, 0.67], [-0.14, 0.43, -0.34], [0.58, -0.34, 1.38]]}, {"site": "Ag2", "mean": 0.92, "tensor": [[0.71, -0.53, -0.19], [-0.54, 1.56, 0.26], [-0.1, 0.18, 0.49]]}, {"site": "Pb", "mean": 2.95, "tensor": [[3.38, 0, -0.5], [0, 2.57, 0], [-0.61, 0, 2.89]]}, {"site": "O", "mean": -2.41, "tensor": [[-2.56, -0.07, 0.02], [0.01, -2.28, 0.55], [0.07, 0.72, -2.38]]}], "infrared_active_frequencies_cm-1": [39, 55, 65, 70, 71, 81, 84, 86, 95, 115, 155, 158, 294, 385, 450, 469, 478, 479], "permittivity_that_each_adds": [0.31, 0.01, 0.15, 0.46, 0.01, 0.01, 0.03, 0.18, 0.0, 0.01, 0.04, 0.89, 1.68, 0.26, 0.08, 0.62, 0.29, 0.14], "other_optical_frequencies_cm-1": [62, 103, 118, 279, 305, 384, 392, 436, 481], "highest_polar_longitudinal_frequency_cm-1": 534}, "structure": {"cell": {"a": 9.174, "b": 8.901, "c": 6.084, "beta": 134.66}, "sites": [["Ag", "4a", 0, 0, 0], ["Ag", "4c", 0.25, 0.25, 0], ["Pb", "4e", 0, 0.3811, 0.25], ["O", "8f", 0.1915, 0.4451, 0.1209]], "relaxed_in": "r²SCAN", "starting_structure": "a measured one from the Crystallography Open Database"}, "ground_state": {"method": "r²SCAN", "program": "dft", "energy_above_hull_meV_per_atom": 0, "magnetic_order": "none"}, "notes_on_the_results": {"notes": ["The k-mesh may be coarse for the vibrations. It wasn't refined further, since a small error in their forces would change the static permittivity by under 4%.", "Of the 5.16 that the ions add to the mean permittivity, 1.68 comes from the vibration at 294 cm⁻¹ (kinetic energy 87% O), 0.89 from that at 158 cm⁻¹ (59% Ag, 25% Pb and 15% O) and 0.62 from that at 469 cm⁻¹ (85% O and 14% Ag). The lowest vibration that adds 0.1 or more is at 39 cm⁻¹ (77% Ag and 17% Pb), and adds 0.31. The polar vibrations' mean frequency, weighted by what each adds and taken over inverse squares, is 109 cm⁻¹.", "The lowest optical vibration's kinetic energy is 77% Ag and 17% Pb, and the highest one's 99% O.", "The structure's symmetry forbids piezoelectricity.", "The remaining notes are on the crystal's structure and ground state.", "Its cell's a ends 6% longer than in the measured structure from which it began, which is beyond the usual error."]}, "run_times": {"this_property": ["r²SCAN DFPT Γ-point phonons, permittivity and Born charges with their ground state (10 atoms, 90 k-points, further k-points of its own for the field's response): 33 s on 16 vCPUs (AMD EPYC)."]}}